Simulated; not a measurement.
{"formula": "ScN", "space_group": "Fm-3m", "property": "self-trapping of a carrier as a small polaron", "of": {"carrier": "hole"}, "method": {"name": "r²SCAN supercell at one k-point, searched from several distortions in PBEsol, with the carrier's self-interaction avoided by taking its energy from an orbital of the distorted, neutral cell and its forces from a run with a twentieth of it", "program": "VASP 6.6.1, with our DFT code for the permittivities", "known_error": "In 34 cases in oxides and halides, of which only three were free holes, it agreed with measurement on whether a carrier traps itself."}, "notes": ["A starting distortion around a single atom was calculated for N and Sc."], "caution": "The crystal's structure or ground state is in some doubt; see the notes after the results.", "values": {"trapping_energy_eV": 0.0}, "structure": {"cell": {"a": 4.498}, "sites": [["Sc", "4a", 0, 0, 0], ["N", "4b", 0.5, 0.5, 0.5]], "relaxed_in": "r²SCAN", "starting_structure": "a measured one from the Crystallography Open Database"}, "ground_state": {"method": "r²SCAN", "program": "our DFT code", "energy_above_hull_meV_per_atom": 0, "magnetic_order": "none"}, "notes_on_the_results": {"notes": ["The supercell has 54 atoms, and its images lie 9.5 Å apart. In that cell, at one mean-value k-point, away from Γ, VASP relaxed two starting distortions with PBEsol, in which none bound the hole, and then the likeliest of them with r²SCAN. In r²SCAN, at that k-point, the undistorted cell's highest filled orbital is 79% on N and 21% on Sc, counting only what lies within spheres about the atoms.", "No self-trapped hole was found. From the likeliest starting structure it spread too far to count as localised in both functionals, even when the forces that it exerts on the atoms were artificially increased. So the trapping energy is given as 0. A large polaron, wider than the cell, isn't ruled out.", "The remaining notes are on the crystal's structure and ground state.", "In r²SCAN, a gap as narrow as this crystal's is often half the real one, or less."]}, "run_times": {"this_property": ["Our DFT code, r²SCAN single point (2 atoms, 7×7×7 k-mesh): 4 s on 4 vCPUs (AMD EPYC).", "Our DFT code, r²SCAN DFPT Γ-point phonons, permittivity and Born charges with their ground state (2 atoms, 10×10×10 k-mesh, 14×14×14 k-mesh for the density and further k-points of its own for the field's response): 13 s on 4 vCPUs (AMD EPYC).", "pydefect, finite-size charge corrections: 2 s on 4 vCPUs (AMD EPYC)."]}}